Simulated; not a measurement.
{"formula": "InCrO3", "space_group": "R-3", "property": "dielectric response", "method": {"name": "r²SCAN+U (U = 1 eV on Cr) finite displacements for the vibrations and the Born charges, by forces and Berry phases, and HSE06 perturbation theory for the electronic permittivity, at 0 K, in its magnetic order", "program": "dft", "known_error": "In our tests of this method on magnetic insulators in which HSE06 gave a value, most of them with a U, the electronic permittivity was typically 5% from the measured one (12 crystals, whose mean errors reached 10%), and the static one typically 7% (15, many measured at room temperature, whose mean errors reached 21%)."}, "notes": ["Perturbation theory here doesn't take r²SCAN with spin, so the electronic permittivity is HSE06's, on the same structure.", "The indices and the reflectance, at normal incidence, hold well below the gap and above the vibrations, and the polarisability is by Clausius and Mossotti's relation. A single permittivity is a mean over directions, and the single index and the reflectance follow from the mean electronic permittivity. The principal indices are listed lowest first, and the birefringence is their spread.", "Tensors have x along a and y in the plane of a and b, and a Born tensor is that of the atom at its site's listed position, with a row for each direction of the field.", "The listed frequencies are harmonic, at Γ and transverse, with each degenerate set given once. Stability away from Γ wasn't calculated.", "The remaining notes are on the crystal's structure and ground state.", "In our tests on oxides, the gap in r²SCAN with a U missed measured ones by 0.5 eV on average, and was about as often too wide as too narrow.", "r²SCAN+U can choose the wrong magnetic order, or give one to a crystal that really has none."], "caution": "The crystal's structure or ground state is in some doubt; see the notes after the results.", "structure": {"cell": {"a": 5.242, "c": 14.137}, "sites": [["In", "6c", 0, 0, 0.1371], ["Cr", "6c", 0, 0, 0.3445], ["O", "18f", 0.0219, 0.3091, 0.255]], "relaxed_in": "r²SCAN+U (U = 1 eV on Cr)", "starting_structure": "a calculated one from the Alexandria database"}, "values": {"static_permittivity": 11.3, "electronic_permittivity": 4.57, "ionic_permittivity": 6.77, "refractive_index": 2.14, "principal_refractive_indices": [2.111, 2.153, 2.153], "birefringence": 0.042, "reflectance_below_the_gap": 0.132, "electronic_polarisability_Å3_per_formula_unit": 7.28, "static_permittivity_tensor": [[10.8, 0, 0], [0, 10.8, 0], [0, 0, 12.4]], "electronic_permittivity_tensor": [[4.63, 0, 0], [0, 4.63, 0], [0, 0, 4.45]], "born_charges_e": [{"site": "In", "mean": 3.48, "tensor": [[3.38, 0.14, 0], [-0.14, 3.38, 0], [0, 0, 3.69]]}, {"site": "Cr", "mean": 3.14, "tensor": [[3.35, -0.12, 0], [0.12, 3.35, 0], [0, 0, 2.71]]}, {"site": "O", "mean": -2.21, "tensor": [[-1.96, 0.09, -0.56], [0.11, -2.53, -0.18], [-0.6, -0.27, -2.13]]}], "infrared_active_frequencies_cm-1": [217, 245, 371, 410, 466, 509, 554, 593], "permittivity_that_each_adds": [0.77, 1.64, 0.29, 0.16, 2.76, 0.83, 0.3, 0.03], "other_optical_frequencies_cm-1": [145, 196, 286, 303, 366, 411, 456, 505, 600, 654], "highest_polar_longitudinal_frequency_cm-1": 688}, "ground_state": {"method": "r²SCAN+U", "program": "dft", "energy_above_hull_meV_per_atom": 42, "magnetic_order": "ferromagnetic", "kind_of_order_is_decided_in_this_method": false}, "notes_on_the_results": {"notes": ["Of the 6.77 that the ions add to the mean permittivity, 2.76 comes from the vibration at 466 cm⁻¹ (kinetic energy 73% O and 26% Cr), 1.64 from that at 245 cm⁻¹ (45% O, 42% In and 14% Cr) and 0.83 from that at 509 cm⁻¹ (80% O and 19% Cr). The lowest vibration that adds 0.1 or more is at 217 cm⁻¹ (43% In, 41% Cr and 16% O), and adds 0.77. The polar vibrations' mean frequency, weighted by what each adds and taken over inverse squares, is 326 cm⁻¹.", "The lowest optical vibration's kinetic energy is 96% In, and the highest one's 100% O.", "The structure's symmetry forbids piezoelectricity.", "For comparison, the crystal was relaxed again and calculated wholly in PBEsol, with a U of 2.8 eV on Cr. Its volume there is 0.3% smaller. Its gap on the k-mesh is then 1.84 eV. That gives a mean electronic permittivity of 5.63 and a static one of 12.4, with the lowest vibration at 140 cm⁻¹. That relaxation, and any run in PBEsol with phonons or Berry phases, count in this record's times, but not in its values.", "The remaining notes are on the crystal's structure and ground state.", "The magnetic order is undecided, since the lowest states are too close to rank with confidence.", "The gap depends on the order: in r²SCAN+U and on the same k-points, another state, with opposed spins and no net moment, has a gap that is 0.29 eV wider."]}, "run_times": {"this_property": ["r²SCAN+U finite-difference Γ-point phonons with their ground state (10 atoms, 5×5×5 k-mesh, spin-polarised): 87 s on 16 vCPUs (Intel Xeon).", "r²SCAN+U single point with Berry-phase polarisation (10 atoms, 6×6×6 k-mesh, spin-polarised): 19 s on 4 vCPUs (Intel Xeon).", "r²SCAN+U single point with Berry-phase polarisation, 10 runs (10 atoms, 6×6×6 k-mesh, spin-polarised): 11 to 25 s each on 16 vCPUs, summing to 2.8 min.", "HSE06 single point (10 atoms, 50 k-points, spin-polarised): 14 s on 16 vCPUs (Intel Xeon).", "HSE06 DFPT permittivity and Born charges with their ground state (10 atoms, 50 k-points, further k-points of its own for the field's response, spin-polarised): 2.2 min on 16 vCPUs (Intel Xeon).", "PBEsol+U single point, 2 runs (10 atoms, spin-polarised): 4 s (98 k-points) and 8 s (7×7×7 k-mesh) on 4 vCPUs (AMD EPYC).", "PBEsol+U relaxation (10 atoms, 98 k-points, spin-polarised, 5 steps): 7 s on 4 vCPUs (AMD EPYC).", "PBEsol+U single point with band energies (10 atoms, 7×7×7 k-mesh, bands at 92 k-points, spin-polarised): 8 s on 16 vCPUs (Intel Xeon).", "PBEsol+U single point with band energies, 2 runs (10 atoms, 7×7×7 k-mesh, spin-polarised): 8 s (bands at 15 k-points) and 9 s (bands at 18 k-points) on 4 vCPUs (AMD EPYC).", "PBEsol+U DFPT Γ-point phonons, permittivity and Born charges with their ground state (10 atoms, 5×5×5 k-mesh, further k-points of its own for the field's response, spin-polarised): 30 s on 16 vCPUs (Intel Xeon).", "Together these used 2.0 vCPU-hours."]}}